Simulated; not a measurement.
{"step": "RhCl(PF3)2* → RhCl(PF3)* + PF3*", "covered_by": "Si*, 16 in the cell, or 10.2 a nm²", "face": "Rh(111)", "about": "Part of a network of reactions for the thermal atomic layer deposition of Rh on itself. The slab was cut from the crystal at rev-vdW-DF2's lattice (a = 3.811 Å), and is 6.6 Å thick, with its lowest 50% of atoms held. In rev-vdW-DF2's tests of this slab with Cl, CO and an adatom, a finer k-mesh than the energies' moved an energy of adsorption by up to 0.01 eV (0.6%), a wider cell (where the site was the same) by 0.04 eV (2.1%), and more held layers by 0.06 eV (3.0%), where the percentages are of those energies' mean size. The clean slab has no moment in rev-vdW-DF2, but r²SCAN+rVV10 has a magnetic state that is 3 meV an atom lower, which isn't used.", "method": "Plane-wave PAW DFT in our DFT code. rev-vdW-DF2 made the structures and vibrations, from starts that learned potentials proposed, and r²SCAN+rVV10, optB88-vdW and RPBE are single points on those structures. optB88-vdW is close kin to rev-vdW-DF2, so their agreement shows little. RPBE has no dispersion, so it binds large fragments too weakly, to the slab and to each other. A star marks what is adsorbed. Energies are electronic, with no zero-point energy unless they say so. PET-MAD ran with D3 dispersion. The slab is Rh100, with its lowest 50 atoms held, in a cell of 1.57 nm² by 27.5 Å, with a dipole correction. Its k-mesh is 2×2 shifted for structures and 3×3 for energies, which are extrapolated from a Gaussian smearing of 0.2 eV. Each energy had a search for lower electronic states. rev-vdW-DF2's also tested for a magnet, and the other methods have spin only where it found one. In a bond or a structure the slab's atoms are marked (s) and the layer's (l), and z is from the slab's highest atom under the layer alone. Atoms count as bonded within 1.22 times the sum of their covalent radii plus 0.1 Å, and hollows of different stacking aren't told apart. Wavenumbers are with the slab held still, so by the reduced mass the stretch of a bond to one of its atoms is too low, by up to about half where that atom is much the lighter. The layer is held still too, so the stretch of a heavy atom's bond to one of its light atoms can be several times too low. The layer serves as the surface. Its atoms stay near their places in the lowest arrangement found in which all touch the slab, and none of the slab's moves by over about 1.8 Å. Each energy is taken against that layer alone. Whatever the equation names is added to the whole layer. Whether such a layer would form, or last at a process's temperature, isn't tested here. Each reactant and product is at its lowest found, in a cell of its own with the whole layer.", "the_layer_alone_in_rev-vdW-DF2": {"copies_by_their_bonds": {"Si to 3 Rh": 16}, "contacts_of_bonding_length_between_copies": {"Si–Si": 19}}, "search": "The learned potential PET-MAD began 18 scans and 40 guesses with the bonds half made, and refined the lowest. DFT tried 4 of its lowest paths, and a lower one may exist. Moves between sites are taken to be faster than the step.", "known_errors": ["Against 15 barriers of small molecules on Ru, Rh, Ir and NiAl, derived from measurements (three are those of functionals that match molecular beams, one of them RPBE), the mean absolute error was 0.41 eV (46% of the mean size) in rev-vdW-DF2, 0.50 (55%) in r²SCAN+rVV10, 0.35 (39%) in optB88-vdW and 0.16 (18%) in RPBE. On average rev-vdW-DF2 put the 7 from the gas 0.56 eV (77%) too low, the 5 splittings on the surface 0.29 eV (31%) too low and the 3 recombinations 0.28 eV (22%) too high. In rev-vdW-DF2, 29 differences between them of over 0.2 eV (0.87 on average) were 58% off, and 86% had the right sign. So rev-vdW-DF2 missed our pass mark (0.2 eV and 25%, with differences under 50% off and 85% right in sign). RPBE met it. Trends between faces are barely tested. No measured case had a halogen, a precursor or a large ligand, or was on Mo or a silicide.", "In all 26 whole reactions that were checked against tabulated enthalpies (of metal halides, carbonyls and RuO₄), all four methods put the way from the gaseous precursor to the film too far uphill, by a mean 1.6 to 1.9 eV a molecule (47% to 57% of the mean size). Their spread doesn't show this error, and how it's shared among the steps is unknown.", "That check is of clean faces. Among spectators only two values were checked, water's binding among O on Ru and CO's barrier to burning among O on Rh (with 0.44 of a layer, against the measured 0.5), and the mean absolute error was 0.18 eV (20% of the mean size) in rev-vdW-DF2, 0.33 (37%) in r²SCAN+rVV10, 0.18 (21%) in optB88-vdW and 0.27 (30%) in RPBE. These are too few for a pass.", "A lower arrangement may exist. A fragment that is no step's reactant has seldom had such a start.", "Of 161 random states and tops on covered faces, a search twice as long from another seed found one lower by over 0.1 eV for 29 (18%), by 1.12 eV at most, and only a higher one for 25. It found one for 1 of the 2 that had none.", "In 14 random cases with no spin in the narrower cells, VASP's r²SCAN+rVV10 gave the saddles' heights over their two ends within 0.008 eV of this program's on average (1.0% of their mean size), and 0.04 eV at worst."], "outcome": "On the lowest proposed path DFT couldn't converge this step's saddle, so the barrier is only an estimate, which may be too high or too low. The top is no stationary point: DFT relaxed it with its reacting coordinates held where PET-MAD's path was highest, and with springs on any other bond within the adsorbate that was about to part. ", "top_above_the_free_molecule_eV": {"clean": {"rev-vdW-DF2": -3.2, "r²SCAN+rVV10": -3.67, "optB88-vdW": -3.27, "RPBE": -1.4}}, "in_rev-vdW-DF2": {"apart": {"RhCl(PF3)2*": "Rh to 3 Si; Cl to 1 Si"}, "at_the_top": {"bonds_to_the_slab_Å": {"Rh1–Si(l)": [2.26, 2.4, 2.42], "Rh1–Rh(s)": [3.02], "Cl2–Si(l)": [2.16], "P8–Si(l)": [2.6]}, "own_bonds_Å": {"Rh1–Cl2": 2.7, "Rh1–P4": 2.24, "F3–P4": 1.57, "P4–F5": 1.58, "P4–F6": 1.58, "Rh1–P8": 2.86, "F7–P8": 1.6, "P8–F9": 1.62, "P8–F10": 1.61}, "bader_charge_e": -1.46, "bader_charges_e": {"Rh1": -0.61, "Cl2": -0.65, "F3": -0.78, "P4": 2.43, "F5": -0.79, "F6": -0.8, "F7": -0.8, "P8": 2.13, "F9": -0.8, "F10": -0.79}, "work_function_eV": {"the_layer_alone": 5.13, "with_it": 5.4}, "wavenumbers_cm-1": "18 25 32 48 61 80 83 92 97 116 132 145 158 168 192 212 240 283 319 344 347 348 456 479 699 721 759 810 835 845"}}, "doubts": ["Some of these results are doubtful; see the notes after them."], "notes_on_the_results": {"doubts": ["In rev-vdW-DF2 1 of 4 starts of RhCl(PF3)2* didn't stay as they were. The lowest of those became Rh(PF3)2* + Cl*, 0.03 eV above the given state, which may be short-lived.", "On PET-MAD 63 of 112 starts of RhCl(PF3)2* broke up, so it may split as it lands. Its state is only the lowest that stayed whole.", "The top moves an atom of the slab or the layer by 1.02 Å, so it doesn't simply lie on the face as that was cut."]}, "run_times": ["a search for a fragment's layers with the learned potential PET-MAD (133 atoms): 6,800 s on 16 vCPUs (Intel Xeon).", "anneals by molecular dynamics, and relaxations with a learned potential, and not DFT (116 atoms): 136 s on one shared H100.", "relaxations with a learned potential, and not DFT (116 atoms): 2 s on one shared H100.", "rev-vdW-DF2 relaxation of a slab in our DFT code, 5 runs (116 atoms): 105 to 145 s each on 16 vCPUs (AMD EPYC, Intel Xeon).", "rev-vdW-DF2 single point on a slab in our DFT code, with a search for lower electronic states, 4 runs (116 to 126 atoms): 72 to 1,847 s each on 16 vCPUs (AMD EPYC, Intel Xeon).", "a search for a fragment's poses with the learned potential PET-MAD (126 atoms): 2,469 s on 16 vCPUs (AMD EPYC).", "a search for a step's saddles with the learned potential PET-MAD (126 atoms): 3,067 s on 16 vCPUs (AMD EPYC).", "rev-vdW-DF2 search for a saddle and its ends in our DFT code, with the learned potential PET-MAD choosing the steps (126 atoms): 9,474 s on 16 vCPUs (Intel Xeon).", "r²SCAN+rVV10 single point on a slab in our DFT code, with a search for lower electronic states, 2 runs (116 to 126 atoms): 469 to 1,183 s each on 16 vCPUs (AMD EPYC, Intel Xeon).", "optB88-vdW single point on a slab in our DFT code, with a search for lower electronic states, 2 runs (116 to 126 atoms): 141 to 357 s each on 16 vCPUs (Intel Xeon).", "RPBE single point on a slab in our DFT code, with a search for lower electronic states, 2 runs (116 to 126 atoms): 115 to 378 s each on 16 vCPUs (AMD EPYC, Intel Xeon).", "rev-vdW-DF2 force constants of an adsorbate by finite differences in our DFT code, 2 runs (126 atoms): 1,327 to 1,558 s each on 16 vCPUs (AMD EPYC, Intel Xeon)."]}